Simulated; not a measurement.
{"film": "amorphous In–Ga–Zn oxide (In:Ga:Zn = 1:3:6)", "defect": "one H in an oxygen vacancy", "method": "Plane-wave PAW DFT in VASP 6.6.1, with the potentials In_d, Ga_d_GW, Zn, O and H, at 450 eV, in a periodic amorphous cell of about 72 metal atoms, made self-consistent at the one k-point (¼, ¼, ¼). Each run begins with a rough one in PBEsol, which in a charged cell gives a BRMIX warning, as it starts from neutral atoms. Every run is a single point at a structure that r²SCAN relaxed in our DFT code, in a cell that a learned potential had quenched. A defect's structure is a minimum from a search about one site. It needn't be the lowest there, nor its charge the stable one. The cell has one defect for about 100 O, and a uniform background cancels any charge. Its O are matched to the perfect film's by the least movement, which also names any vacant site, and a distance from the defect is from the nearest of that site and its H. r²SCAN and LAK are meta-GGAs, and HSE06 is a screened hybrid. A quadrupole coupling, as NMR sees it, is C_Q = eQV_zz/h, where V_zz is the largest principal value in size of the electric field gradient at the nucleus, with the atoms at rest and no spin. η is that tensor's asymmetry, from 0 to 1, and near 1 the sign of C_Q means little. Q is 2.85783 for ²H, −25.58 for ¹⁷O, 772 for ¹¹⁵In, 107 for ⁷¹Ga and 122 for ⁶⁷Zn, in mb (Pyykkö, Mol. Phys. 116, 1328, 2018), the last good to 8%. The cores are frozen, so their polarisation is left out. The atoms described are any H, any hydroxyl's O, the nearest metal to any H on metal and, where electrons are trapped, the nearby metal or pair of metals whose spheres gain most s electrons in r²SCAN. Beside an H, those must also match the metals that hold the electrons in our DFT code. If that leaves no O or no metal, the most changed one is added, which is that within 4 Å whose 1s level the defect moves most, up or down. In, Ga and Zn count as bonded to O within 2.65, 2.35 and 2.5 Å, and to H within 2.45, 2.2 and 2.25, and H to O within 1.3.", "film's_making": "The film is modelled by 8 cubic, periodic and stoichiometric cells of 154 atoms, with no surface and no hydrogen of their own. A learned potential cooled each from a melt, at 10 K/ps from 1,900 to 700 K, at no pressure. r²SCAN relaxed the cells to zero pressure, though a cube keeps a shear stress of about 1 GPa, and aged them: it put a vacancy (neutral, and +2) or a proton at each O, or a hydride beside each metal atom, relaxed, undid that and relaxed again, and kept any form that was over 0.04 eV lower with no O–O or metal–metal bond. A wider search can still find lower ones. A sputtered or ALD film isn't made so, and its structure may differ.", "known_errors": "Against PySCF's r²SCAN with all electrons in 11 small molecules, the gradients at In, Ga and Zn were on average 10 to 12% too small with the usual potentials, and 2 to 4% with semicore ones, which free the next s and p shells. With either they were about 4% too small at O, and 3% too large at H. In four cells of amorphous InGaZnO₄, semicore potentials raised In's by 10%, Ga's by 9% and Zn's by 4%. No value here is corrected for that. In five defects' cells with the usual potentials, a cutoff of 600 eV or four k-points moved an element's in r²SCAN by under 1% on average. No larger cell was tried, and no second code has repeated a film.", "lab_check": "Against seven measured couplings of Zn, Ga and O in crystalline oxides and hydroxides, r²SCAN's median miss was 20%, which misses our bar of 15%, LAK's 20% and HSE06's 18%. r²SCAN's were 20 to 26% too small at three Ga, 43% at the one Zn, and up to 17% too large at three O. With semicore potentials, which we tried afterwards, its median miss was 18%. We found none at In or H, or in a film.", "series": "Quadrupole couplings: single H atoms in oxygen vacancies in amorphous In–Ga–Zn oxide (In:Ga:Zn = 1:3:6)", "cell": {"name": "cell 4, site 108", "atoms_with_no_defect": "In7 Ga21 Zn42 O84", "side_Å": 12.47, "film's_density_g/cm³": 5.44}, "charge": "+1", "hydrogen_is": "H on metal", "metals_about_the_vacant_site_in_the_perfect_film": "InGa2Zn", "atoms_within_4_Å_of_the_defect_or_described_below,_by_their_numbers_in_this_cell,_xyz_in_Å": "the vacant site: 0.09 0.24 -0.11; H 153: 0.00 0.00 0.00; Ga 20: 0.64 -1.49 -0.38; Zn 37: -1.79 0.31 0.07; O 126: 0.94 2.59 -0.91; In 0: 1.33 2.09 1.30; O 73: -0.31 -2.53 0.86; O 97: 2.75 0.99 0.22; O 93: -0.04 -2.07 -1.98; Ga 12: 2.31 1.51 -1.54; O 135: -2.48 -1.32 -0.83; O 82: -2.24 1.85 -1.00; O 103: 2.46 -1.64 -0.67; O 124: -2.32 0.89 1.79; Ga 21: -1.57 -1.25 -2.49; O 114: 1.76 0.36 -2.85; O 122: 0.70 1.13 3.00; Zn 32: -1.06 0.44 3.14; Zn 35: -1.01 3.39 -0.54; O 147: -1.37 0.29 -3.37; O 139: -0.13 3.66 1.41; Zn 54: -2.11 -3.15 -0.03; Zn 64: -1.32 -2.52 2.72", "about_this_form": ["The film doesn't go back once this defect is undone, so its changes include a lasting rearrangement."], "nuclei": [{"nucleus": "²H of atom 153", "is": "an H on metal", "neighbours_(and_how_many_O_each_metal_has)": "Ga at 1.66 Å (3 O), Zn at 1.82 Å (3 O); nearest O at 2.69 and 2.87 Å", "C_Q_MHz": {"r²SCAN": 0.059, "LAK": 0.061, "HSE06": 0.061}, "η": {"r²SCAN": 0.44, "LAK": 0.45, "HSE06": 0.44}}, {"nucleus": "¹⁷O of atom 147", "is": "the most changed O within 4 Å", "neighbours_(and_how_many_O_each_metal_has)": "Ga at 1.79 Å (4 O), Zn at 1.93 Å (4 O), Zn at 1.99 Å (4 O)", "from_the_defect_Å": 3.57, "in_the_perfect_film": "Ga at 1.85 Å (4 O), Ga at 1.90 Å (4 O), Zn at 2.00 Å (4 O), Zn at 2.43 Å (5 O)", "moved_from_there_Å": 0.54, "in_the_perfect_film_in_r²SCAN": {"C_Q_MHz": 3.53, "η": 0.77}, "C_Q_MHz": {"r²SCAN": 5.18, "LAK": 4.84, "HSE06": 5.38}, "η": {"r²SCAN": 0.66, "LAK": 0.69, "HSE06": 0.65}}, {"nucleus": "⁷¹Ga of atom 20", "is": "the nearest metal to an H on metal", "neighbours": "O at 1.83, 1.85 and 1.88 Å; H at 1.66 Å; nearest metal Zn at 3.06 Å", "from_the_defect_Å": 1.66, "in_the_perfect_film": "O at 1.84, 1.87, 1.87 and 1.87 Å; nearest metal Ga at 3.02 Å", "moved_from_there_Å": 0.19, "in_the_perfect_film_in_r²SCAN": {"C_Q_MHz": -8.7, "η": 0.6}, "C_Q_MHz": {"r²SCAN": 11.2, "LAK": 11.1, "HSE06": 11.7}, "η": {"r²SCAN": 0.87, "LAK": 0.9, "HSE06": 0.89}}], "other_atoms_within_4_Å": {"columns": "the atom (and its neighbours), its distance from the defect in Å, C_Q in MHz in the perfect film in r²SCAN, the same here in r²SCAN, LAK and HSE06, and η here in r²SCAN", "rows": ["Zn 37 (3 O and 1 H, was 4 O) 1.82 -15.4 23.0 23.1 23.3 0.36", "O 126 (InGaZn2) 2.61 -2.07 5.14 4.82 5.32 0.46", "In 0 (5 O, was 6 O) 2.63 356 324 320 343 0.52", "O 73 (GaZn3) 2.69 -3.26 -2.60 -2.43 -2.72 0.46", "O 97 (InGaZn, was InZn2) 2.78 6.03 5.43 5.09 5.61 0.20", "O 93 (Ga2Zn) 2.87 5.15 5.14 4.80 5.35 0.34", "Ga 12 (4 O) 2.92 -23.9 20.2 20.3 20.9 0.81", "O 135 (InGaZn2) 2.93 2.15 2.30 2.23 2.29 0.47", "O 82 (Zn4) 2.98 0.99 1.57 1.50 1.60 0.68", "O 103 (In2GaZn) 3.03 -3.53 4.17 3.98 4.37 0.97", "O 124 (GaZn2) 3.06 4.98 5.04 4.70 5.24 0.78", "Ga 21 (4 O) 3.20 6.5 -20.4 -20.4 -21.4 0.58", "O 114 (InGaZn) 3.21 6.22 6.11 5.70 6.32 0.18", "O 122 (InZn2) 3.28 -3.72 -4.37 -3.98 -4.65 0.97", "Zn 32 (4 O) 3.34 36.8 35.3 35.7 35.7 0.30", "Zn 35 (5 O) 3.36 21.7 13.7 14.0 14.0 0.78", "O 139 (InGaZn2) 3.74 3.56 3.46 3.24 3.63 0.56", "Zn 54 (4 O) 3.79 22.1 19.3 19.7 19.5 0.32", "Zn 64 (4 O) 3.94 -27.6 -27.9 -28.1 -29.5 0.60"]}, "run_times": ["r²SCAN ground state, with core levels and field gradients, in VASP, 2 runs (154 atoms): 426 to 477 s each on 16 vCPUs (Intel Xeon).", "LAK ground state, with core levels and field gradients, in VASP (154 atoms): 858 s on 16 vCPUs (AMD EPYC).", "HSE06 ground state, with core levels and field gradients, in VASP (154 atoms): 2,516 s on 16 vCPUs (Intel Xeon)."]}